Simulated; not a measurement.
{"formula": "Mg8CuZn4", "space_group": "I4/m", "property": "electric field gradients and quadrupole couplings", "method": {"name": "r²SCAN", "program": "dft", "known_error": "In our tests on 74 crystals, 83 quadrupole couplings of various elements lay typically 10% from the measured ones, and within 25% four times in five, though small ones can be far off."}, "caution": "Some of these results are doubtful; see the notes after them.", "values": {"sites": null}, "structure": {"cell": {"a": 12.376, "c": 3.169}, "sites": [["Mg", "8h", 0.061, 0.3549, 0], ["Mg", "8h", 0.1468, 0.7828, 0], ["Cu", "2a", 0, 0, 0], ["Zn", "8h", 0.3413, 0.5308, 0]], "relaxed_in": "r²SCAN", "starting_structure": "a calculated one from the Alexandria database"}, "ground_state": {"method": "r²SCAN", "program": "dft", "energy_above_hull_meV_per_atom": 90, "magnetic_order": "none"}, "notes_on_the_results": {"notes": ["The gradients are for atoms at rest. Vzz is the tensor's principal value of largest size, in 10²¹ V/m², and η its asymmetry. C_Q is the size of eQVzz/h, for ⁶³Cu, which has spin 3/2 and Q = −220 mb (Stone, IAEA, INDC(NDS)-0833, 2021). A site's number counts its element's sites in the structure's order. None is given as a value, since a gradient at Cu didn't settle.", "The gradient at Cu didn't settle, since its Vzz of about +0.76 changes by 0.45 on a coarser mesh of k-points.", "Vzz at other sites: Mg1 +0.18 (with η = 0.85, so of unsure sign), Mg2 +0.18 (with η = 0.85, so of unsure sign), Zn −1.25.", "At another element's site that isn't called unsure, a coarser mesh of k-points may change the gradient by up to a quarter, or by 0.04 × 10²¹ V/m² where it is small.", "The remaining notes are on the crystal's structure and ground state.", "The crystal's relaxation moved far from the starting structure."]}, "run_times": {"this_property": ["r²SCAN single point with electric field gradients, 2 runs (13 atoms): 7 s (625 k-points) and 8 s (768 k-points) on 16 vCPUs (AMD EPYC)."]}}